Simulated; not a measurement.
{"material": "amorphous Si₂N₂O", "defect": "Ni in place of Si", "method": "These results are calculated by density functional theory, in the hybrid HSE06 unless a key names another functional. The film is modelled by 6 periodic cells, with no surface, which were chosen from 32 for a low energy, a wide gap and few dangling bonds. First the learned potential PET-MAD-S 1.6 quenched 1 from the melt at about 60 K/ps, with springs to keep hot anions from pairing; learned NEP potentials quenched 5 from the melt at about 4 K/ps and a chosen density, with springs against gas molecules, and the learned PET-MAD-S 1.6 annealed those. r²SCAN then aged each by keeping whichever of over 100 local disturbances lowered it, and r²SCAN+rVV10 relaxed it to zero stress. Plain r²SCAN then relaxed its atoms once more. Each site is a random Si atom of a cell. The film only relaxes about the defect, and isn't melted or annealed with it, so an impurity that was there during growth may be bonded otherwise. Our plane-wave PAW DFT code relaxed each charge at fixed volume and spin, first in r²SCAN (500 eV) from distorted starts and from the neighbouring charges' structures, and then in HSE06 (450 eV) from the best of those, at the k-point (¼, ¼, ¼), with Γ too for the band edges. Spin–orbit coupling and zero-point motion are left out. Charged cells have Kumagai and Oba's correction, and vertical levels that of Gake et al., both in our own code, with the film's dielectric constants from perturbation theory in r²SCAN, at Γ in one to three of its cells.", "known_error": "In our tests, mostly on vacancies, H and main-group guests in oxides and nitrides, a site's thermodynamic level in HSE06 moved by 0.05 eV in VASP at the same structures (root mean square), by 0.2 in a cell four times as large, and by 0.2 with 60% more starts, which moved a mean of six sites by 0.1. Most hardly moved, and a few by 1 eV or more. Those starts moved HSE06's vertical levels by 0.4 eV, and formation energies in both HSE06 and r²SCAN by 0.2, apart from two sites in Si₃N₄. Where we compared them, HSE06's gaps of such cells lay from about 1.5 eV under measured ones (SiO₂ and AlN) to about 1 over (Nb₂O₅), so whether a level near an edge is in a real film's gap isn't settled.", "check_against_measurements": "We found no measured level of an identified defect in an amorphous nitride. In HSE06, eleven vertical levels in amorphous oxides were 0.9 eV from measured absorption, photoemission and detrapping energies (root mean square), which misses our bar of 0.6, though an absorption also has the attraction that these leave out. The error in a change was 1.2 eV, against 2.1 for predicting none. HSE06's thermodynamic levels in two silicate glasses failed against redox potentials in melts: under 80% of pairs were in order, and changes were worse than predicting none. A melt compensates each charge and these cells don't, and the errors follow the defect's charge, by about 1 eV for each unit.", "definitions": "A level is the Fermi level at which two relaxed charges are equal in energy, whatever barrier lies between them. A vertical level keeps the atoms of its first charge, and has no attraction between electron and hole. Each method's edges are its own highest filled and lowest empty levels of the same cell with nothing added. They can be tail states, and they and the film's own traps can lie on the miscoordinated atoms that a fast quench leaves. U is the level at which a charge gains an electron less that at which it loses one. It is given only at sites where every carrier is on or beside the defect, and the spin on the Ni changes in both steps with no bond between anions made or broken, so its mean needn't be the difference of the mean levels. A carrier counts as spread if under about half of it lies in a sphere of 15 atoms' volume. So small a cell can't hold a shallow, hydrogen-like state. A state with no unpaired electron is spin-restricted. Each method has its own state of each charge, which is the lowest that it found, except that one with a spread carrier has to be 0.7 eV lower to count, and one with a carrier trapped elsewhere 0.5 eV. Charges that weren't tried can be lower, as the film itself can trap further carriers. A bond is any contact within 0.45 Å of the covalent radii's sum that no third atom bridges at over 80°. Formation energies have the Fermi level at the method's own valence edge, and exchange atoms with fcc Ni and Si. They leave out what the glass itself gained, where undoing the defect shows a gain. If the Ni held all the change, its formal valence would be the charge plus 4. An atom's spin or share is that in its Voronoi cell.", "charges_tried": ["+1", "0", "−1", "−2"], "charges_left_out_as_too_large_for_the_cell": ["−3"], "site": "5 of 6", "place_angstrom": [4.01, 0.77, 10.15], "bonds_of_the_Si_that_was_there_in_r2scan": "N at 1.69, N at 1.70, N at 1.72, N at 1.75 Å", "the_host_cells_atoms_by_number_of_bonds_in_r2scan": {"N": {"2": 1, "3": 41, "4": 2}, "O": {"2": 22}, "Si": {"4": 43, "5": 1}}, "structure_before_relaxing_made_from_the_r2scan_host": {"lattice_angstrom": [[11.337, 0.254, -0.166], [0.25, 10.984, -0.148], [-0.163, -0.148, 10.613]], "positions_angstrom": {"N1": [8.77, 9.13, 2.86], "N2": [8.17, 6.69, 4.06], "N3": [2.21, 6.44, 2.21], "N4": [10.74, 3.15, 1.56], "N5": [10.92, 9.67, 0.27], "N6": [0.51, 2.91, 10.1], "N7": [9.17, 7.46, 9.51], "N8": [11.46, 5.09, 3.51], "N9": [9.17, 4.62, 10.14], "N10": [5.64, 9.97, 2.73], "N11": [2.77, 4.83, 10.33], "N12": [8.68, 7.69, 6.68], "N13": [3.48, 1.18, 2.65], "N14": [6.34, 8.63, 5.38], "N15": [10.79, 10.63, 2.88], "N16": [7.32, 0.22, 6.13], "N17": [9.13, 4.55, 5.44], "N18": [8.39, 0.29, 0.86], "N19": [7.36, 4.24, 8.06], "N20": [2.13, 9.41, 2.17], "N21": [6.39, 2.25, 1.66], "N22": [6.63, 4.73, 0.22], "N23": [3.69, 10.61, 0.24], "N24": [2.83, 3.4, 8.26], "N25": [6.66, 5.74, 5.85], "N26": [4.66, 9.15, 8.93], "N27": [-0.02, 8.02, 7.86], "N28": [7.24, 9.33, 8.19], "N29": [7.6, 2.59, 5.81], "N30": [10.2, 1.32, 5.37], "N31": [10.31, 1.21, 9.96], "N32": [4.44, 4.2, 2.03], "N33": [9.78, 2.94, 7.61], "N34": [3.45, 2.3, 0.21], "N35": [5.73, 0.41, 10.11], "N36": [-0.3, 5.66, 1.09], "N37": [4.19, 8.08, 0.94], "N38": [4.15, 10.43, 4.59], "N39": [1.0, 0.55, 1.45], "N40": [5.65, 1.64, 4.31], "N41": [7.08, 4.03, 3.27], "N42": [8.21, 1.09, 3.54], "N43": [3.41, 0.74, 8.56], "N44": [2.04, 3.66, 2.07], "O45": [8.64, 6.83, 1.38], "O46": [0.62, 1.98, 3.82], "O47": [2.84, 9.79, 6.75], "O48": [6.75, 6.8, 8.35], "O49": [4.02, 7.91, 3.65], "O50": [6.67, 9.06, 0.22], "O51": [5.06, 2.29, 6.97], "O52": [0.52, 1.46, 7.72], "O53": [2.27, 8.54, 9.3], "O54": [2.73, 1.44, 6.12], "O55": [5.36, 10.58, 6.89], "O56": [0.43, 7.13, 10.02], "O57": [11.25, 7.84, 2.88], "O58": [0.29, 3.57, 5.98], "O59": [11.05, 6.5, 5.73], "O60": [10.46, 8.98, 5.14], "O61": [1.41, 10.69, 4.75], "O62": [4.72, 5.31, 7.98], "O63": [9.66, 9.9, 8.8], "O64": [2.25, 6.2, 8.05], "O65": [7.69, 2.3, 9.94], "O66": [6.42, 7.59, 2.35], "Si67": [3.5, 2.73, 1.89], "Si68": [10.39, 7.86, 6.36], "Si69": [8.01, 7.57, 2.63], "Si70": [0.58, 3.35, 2.93], "Si71": [7.11, 1.43, 0.35], "Si72": [10.76, 5.04, 5.11], "Si73": [2.3, 3.22, 9.9], "Si74": [8.93, 10.81, 2.35], "Si75": [6.29, 5.47, 7.53], "Si76": [9.74, 10.73, 10.17], "Si77": [7.59, 3.95, 9.79], "Si78": [2.58, -0.01, 1.77], "Si79": [4.69, 0.44, 3.59], "Si80": [3.08, 7.94, 2.29], "Si81": [6.16, 4.05, 1.64], "Si82": [10.33, 8.99, 3.55], "Si83": [6.17, 1.63, 5.98], "Si84": [8.44, 3.68, 6.85], "Si85": [0.15, 1.75, 0.7], "Si86": [1.32, 7.36, 8.69], "Si87": [10.75, 4.36, 0.34], "Si88": [8.49, 1.17, 5.27], "Si89": [0.49, 6.15, 2.53], "Si90": [9.52, 6.41, 0.11], "Si91": [6.78, 9.85, 6.6], "Si92": [10.94, 2.48, 6.42], "Si93": [6.19, 9.74, 9.46], "Si94": [2.82, 10.85, 5.51], "Si95": [10.83, 2.22, 8.73], "Si96": [7.42, 7.27, 5.51], "Si97": [6.92, 2.29, 3.3], "Si98": [7.69, 5.04, 4.53], "Si99": [-0.05, 0.58, 4.32], "Si100": [3.54, 8.89, 10.19], "Si101": [3.5, 2.04, 7.45], "Si102": [8.02, 7.8, 8.29], "Si103": [5.09, 9.05, 4.19], "Si104": [0.59, 9.96, 1.65], "Si105": [10.56, 8.5, 9.36], "Si106": [3.0, 5.06, 1.48], "Si107": [4.04, 10.19, 7.76], "Si108": [3.27, 5.05, 8.63], "Si109": [5.71, 8.76, 1.49], "Ni110": [4.01, 0.77, 10.15]}}, "gap_in_hse06_ev": 4.71, "gap_in_r2scan_ev": 3.81, "levels": [{"charges": "+1/0", "above_valence_edge_in_hse06_ev": 0.31, "below_conduction_edge_in_hse06_ev": 4.4, "above_valence_edge_in_r2scan_ev": -0.25, "notes_on_hse06": ["Here a carrier lies mainly on the film's atoms beyond the defect's first neighbours at charge +1, in a trap that the film has anyway or that the defect made."]}, {"charges": "0/−1", "above_valence_edge_in_hse06_ev": 0.59, "below_conduction_edge_in_hse06_ev": 4.12, "above_valence_edge_in_r2scan_ev": 0.47}, {"charges": "−1/−2", "above_valence_edge_in_hse06_ev": 1.3, "below_conduction_edge_in_hse06_ev": 3.41, "above_valence_edge_in_r2scan_ev": 1.17}], "vertical_levels": [{"from_charge": "0", "to_charge": "−1", "above_valence_edge_in_hse06_ev": 1.35, "below_conduction_edge_in_hse06_ev": 3.36}, {"from_charge": "−1", "to_charge": "−2", "above_valence_edge_in_hse06_ev": 2.84, "below_conduction_edge_in_hse06_ev": 1.87}, {"from_charge": "−2", "to_charge": "−1", "above_valence_edge_in_hse06_ev": 0.52, "below_conduction_edge_in_hse06_ev": 4.19}], "u_by_charge_in_hse06_ev": {"−1": 0.72}, "states_in_hse06": [{"charge": "+1", "unpaired_electrons": 1, "carriers": "some trapped elsewhere in the film", "lowest_of_the_charges_tried_at_fermi_levels": "below 0.31 eV", "formation_energy_in_r2scan_ev": 6.52, "correction_included_in_hse06_ev": 0.32, "bonds_of_the_added_Ni": "N at 1.80, N at 1.80, N at 1.80, N at 1.81 Å", "atoms_with_most_spin": [{"atom": "N22", "spin": 0.83, "from_the_added_atom_angstrom": 4.4, "bonds": "Si at 1.73, Si at 1.75 Å"}], "other_minima": [{"uncorrected_energy_over_this_in_hse06_ev": 0.17, "unpaired_electrons": 3}, {"uncorrected_energy_over_this_in_hse06_ev": 0.22, "unpaired_electrons": 5}, {"uncorrected_energy_over_this_in_hse06_ev": 0.76, "unpaired_electrons": 1, "carriers": "on or beside the defect"}, {"uncorrected_energy_over_this_in_hse06_ev": 0.8, "unpaired_electrons": 3, "carriers": "on or beside the defect"}, {"uncorrected_energy_over_this_in_hse06_ev": 0.88, "unpaired_electrons": 5, "carriers": "on or beside the defect"}], "unpaired_electrons_tried_in_either_method": [1, 3, 5], "starts": {"HSE06": 9, "r²SCAN": 24}, "largest_force_ev_per_angstrom": 0.012, "relaxed_positions_of_atoms_that_moved_over_0.15_angstrom": {"N23": [3.85, 10.62, 0.29], "N34": [3.11, 2.21, 0.23], "N35": [5.9, 0.32, 10.01], "Ni110": [4.21, 0.91, 10.28]}}, {"charge": "0", "unpaired_electrons": 0, "carriers": "on or beside the defect", "lowest_of_the_charges_tried_at_fermi_levels": "above 0.31 eV and below 0.59 eV", "formation_energy_in_r2scan_ev": 6.28, "bonds_of_the_added_Ni": "N at 1.80, N at 1.81, N at 1.81, N at 1.81 Å", "other_minima": [{"uncorrected_energy_over_this_in_hse06_ev": -0.16, "unpaired_electrons": 4, "carriers": "some trapped elsewhere in the film"}, {"uncorrected_energy_over_this_in_hse06_ev": 0.2, "unpaired_electrons": 2}], "unpaired_electrons_tried_in_either_method": [0, 2, 4], "starts": {"HSE06": 3, "r²SCAN": 22}, "largest_force_ev_per_angstrom": 0.015, "relaxed_positions_of_atoms_that_moved_over_0.15_angstrom": {"N23": [3.86, 10.63, 0.31], "N34": [3.12, 2.21, 0.27], "N35": [5.92, 0.34, 9.99], "Ni110": [4.24, 0.93, 10.3]}}, {"charge": "−1", "unpaired_electrons": 1, "carriers": "on or beside the defect", "lowest_of_the_charges_tried_at_fermi_levels": "above 0.59 eV and below 1.30 eV", "formation_energy_in_r2scan_ev": 6.74, "correction_included_in_hse06_ev": 0.22, "bonds_of_the_added_Ni": "N at 1.82, N at 1.85, N at 1.87, N at 1.90 Å", "atoms_with_most_spin": [{"atom": "Ni110", "spin": 0.85}], "other_minima": [{"uncorrected_energy_over_this_in_hse06_ev": 0.09, "unpaired_electrons": 3}], "unpaired_electrons_tried_in_either_method": [1, 3], "starts": {"HSE06": 2, "r²SCAN": 15}, "largest_force_ev_per_angstrom": 0.01, "relaxed_positions_of_atoms_that_moved_over_0.15_angstrom": {"N23": [3.91, 10.6, 0.39], "N34": [3.08, 2.23, 0.27], "N35": [5.97, 0.37, 9.97], "Si107": [4.09, 10.33, 7.85], "Ni110": [4.26, 1.0, 10.3]}}, {"charge": "−2", "unpaired_electrons": 2, "carriers": "on or beside the defect", "lowest_of_the_charges_tried_at_fermi_levels": "above 1.30 eV", "formation_energy_in_r2scan_ev": 7.91, "correction_included_in_hse06_ev": 0.86, "bonds_of_the_added_Ni": "N at 1.90, N at 1.92, N at 1.97, N at 2.28 Å", "atoms_with_most_spin": [{"atom": "Ni110", "spin": 1.65}], "unpaired_electrons_tried_in_either_method": [0, 2], "starts": {"HSE06": 1, "r²SCAN": 14}, "largest_force_ev_per_angstrom": 0.051, "relaxed_positions_of_atoms_that_moved_over_0.15_angstrom": {"N4": [11.06, 3.18, 1.33], "N6": [0.31, 3.39, 9.66], "N8": [11.29, 5.12, 3.47], "N18": [8.63, 0.37, 0.87], "N31": [10.74, 1.22, 9.94], "N32": [4.4, 3.98, 1.82], "N34": [2.41, 2.25, 0.34], "N35": [5.99, 0.42, 10.03], "N39": [1.01, 0.45, 1.68], "N44": [2.09, 3.8, 2.45], "O46": [0.45, 2.04, 3.82], "O65": [7.91, 2.33, 9.97], "Si67": [3.25, 2.67, 1.9], "Si71": [7.29, 1.4, 0.3], "Si73": [2.04, 3.35, 9.78], "Si76": [10.0, 10.84, 10.2], "Si81": [6.14, 3.92, 1.56], "Si85": [0.68, 1.73, 0.66], "Si87": [10.8, 4.41, 0.18], "Si107": [4.05, 10.33, 7.84], "Ni110": [4.12, 0.96, 10.33]}}]}